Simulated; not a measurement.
{"formula": "La2O2(O2)", "space_group": "Immm", "property": "electric field gradients and quadrupole couplings", "method": {"name": "r²SCAN", "program": "dft", "known_error": "In our tests on 74 crystals, 83 quadrupole couplings of various elements lay typically 10% from the measured ones, and within 25% four times in five, though small ones can be far off."}, "notes": ["The gradients are for atoms at rest. Vzz is the tensor's principal value of largest size. A coupling is the size of eQVzz/h, for the isotope's tabulated quadrupole moment Q (Stone, IAEA, INDC(NDS)-0833, 2021). A site's number counts its element's sites in the structure's order.", "The remaining notes are on the crystal's structure and ground state.", "The gap in r²SCAN is typically 20 to 30% too narrow, by our tests."], "values": {"sites": {"La": {"Vzz_1e21_V_per_m2": 8.27, "asymmetry": 0.15, "Vzz_axis": "along c", "isotope": "139La", "quadrupole_coupling_size_MHz": 41.2, "highest_NQR_line_MHz": 8.81}, "O1": {"Vzz_1e21_V_per_m2": 28.1, "asymmetry": 0.06, "isotope": "17O", "quadrupole_coupling_size_MHz": 17.4, "highest_NQR_line_MHz": 5.21}, "O2": {"Vzz_1e21_V_per_m2": 0.81, "asymmetry": 0.45, "isotope": "17O", "quadrupole_coupling_size_MHz": 0.503, "highest_NQR_line_MHz": 0.145}}}, "structure": {"cell": {"a": 3.738, "b": 4.418, "c": 12.002}, "sites": [["La", "4i", 0, 0, 0.3513], ["O", "4g", 0, 0.331, 0], ["O", "4j", 0.5, 0, 0.2301]], "relaxed_in": "r²SCAN", "starting_structure": "a calculated one from the Alexandria database"}, "ground_state": {"method": "r²SCAN", "program": "dft", "energy_above_hull_meV_per_atom": 78, "magnetic_order": "none"}, "notes_on_the_results": {"notes": ["The remaining notes are on the crystal's structure and ground state.", "The crystal lies 78 meV per atom above another structure of this formula, one built by analogy with a form of NdO₂, in space group C2/m."]}, "run_times": {"this_property": ["r²SCAN single point with electric field gradients (6 atoms, 405 k-points): 9 s on 4 vCPUs (AMD EPYC)."]}}